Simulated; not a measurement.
{"title": "Diffusion of Cu through β-W, by vacancies", "series": ["Cu in elemental metals, on the host's site", "Guests in β-W, on the host's site"], "method": "Plane-wave PAW DFT in our DFT code, in a neutral periodic cell of the ideal crystal, of fixed size, at 0 K, with no zero-point energy or spin–orbit coupling. The learned potential PET-OMat-S 1.0 proposed starting structures, and gives none of the values. r²SCAN relaxed them with quicker settings: a 2×2×2 k-mesh, a smearing of 0.2 eV, coarser grids, larger cores for a host's late metals, and plane waves that fade out around 390 eV. r²SCAN's energies are single points at those structures, on a 5×5×5 mesh (interpolated from a coarser one) with that cutoff at 450 eV and a search for lower electronic and magnetic states, and are extrapolated from a smearing of 0.1 eV to none. PBEsol, RPBE and optB86b-vdW gave single points on the coarse mesh, with spin only where r²SCAN has moments and with those structures stretched to each one's own lattice, and take r²SCAN's correction for the mesh.", "search": "The potential found 16 forms and tried 58 paths between them. r²SCAN then made 21 relaxations, screened the saddles that could matter by single points, and made 6 climbing-image elastic bands, from bent starts. No saddle's vibrations were calculated. The search allows one vacancy, within 5.1 Å of the guest, and at most one host atom on a wrong site, so it leaves out clusters of vacancies. This is diffusion through the perfect lattice, while in a real film grain boundaries are often much faster.", "definitions": "The migration barrier is the highest saddle of the lowest path found on which the guest can travel without end, over the defect's lowest form. The pair has to travel as a whole, so the vacancy must also get round the guest, or leave it and come back. A binding energy is positive where the two attract. The activation energies are the highest saddle over the lone guest on its site, with and without the cost of making the vacancy, and hold at low temperature while few guests are paired. But where a vacancy costs less than the binding energy, most guests on these sites are paired in equilibrium, so the one with equilibrium vacancies counts from the pair, and equals the migration barrier. Clusters aren't allowed for. A guest that prefers another sort of site has to pay that difference too. A removed host atom joins the host. A relaxation volume is by how much the defect would swell a free crystal, and directions are on the conventional cell's three axes.", "known_errors": "Against measurements, the main method's activation energies were 7% off on average (0.23 eV, and at worst 32% too low, for Pt in Pt) for self-diffusion in 9 metals, and 6% off on average (0.22 eV, and at worst 17% too high, for Al in Zr) for 14 solutes in Ni, W, Ti and Zr. Differences between guests in one host were off by 0.28 eV, which is 74% of their mean size, and 10 of the 11 over 0.3 eV had the right sign. That misses our mark for the differences. The barrier wasn't checked apart from the other terms. In tests, a final mesh 1.6 times as dense moved 9 barriers by 0.01 eV on average (0.4% of their size, and 0.03 eV at most), and 21 vacancies' formation energies by 0.03 eV on average (1.4% of their size, and 0.13 eV at most). Cells of twice the size moved 14 barriers by 0.09 eV on average (3.0% of their size, and 0.39 eV at most), and 12 vacancies' formation energies by 0.07 eV on average (2.3% of their size, and 0.29 eV at most). VASP in our DFT code's place moved 7 barriers by 0.01 eV on average (0.3% of their size, and 0.02 eV at most), and 4 vacancies' formation energies by 0.01 eV on average (0.3% of their size, and 0.02 eV at most). The search can miss a lower path or form. Of 53 routes that a test searched again, twice as hard and with other potentials, 4 ended with a saddle or a resting form over 0.1 eV lower, and 2 with one that much higher, by up to 23% of the barrier. Binding energies are less sure in proportion. The denser mesh moved 7 of them by 0.03 eV on average (9% of their size, and 0.06 eV at most), and the larger cells moved 10 by 0.04 eV (10%, and 0.14 eV at most).", "host": {"name": "β-W", "structure": "A15 (the β phase)", "space_group": "Pm-3n (223)", "r²SCAN lattice constants, Å": [5.054, 5.054, 5.054], "r²SCAN bulk modulus, GPa": 314, "supercell": "128 sites, at least 14.29 Å from their images"}, "values": {"migration barrier, eV": {"r²SCAN": 3.08, "PBEsol": 2.95, "RPBE": 2.87, "optB86b-vdW": 2.84}, "vacancy's formation energy, eV": {"r²SCAN": 3.76, "PBEsol": 3.75, "RPBE": 3.47, "optB86b-vdW": 3.61}, "activation energy with equilibrium vacancies, eV": {"r²SCAN": 6.67, "PBEsol": 6.57, "RPBE": 6.17, "optB86b-vdW": 6.32}, "binding energy of the lowest pair, eV": {"r²SCAN": 0.17, "PBEsol": 0.13, "RPBE": 0.17, "optB86b-vdW": 0.13}, "activation energy at a fixed concentration of vacancies, eV": {"r²SCAN": 2.91, "PBEsol": 2.82, "RPBE": 2.7, "optB86b-vdW": 2.72}, "the path's highest hop that moves the guest": {"in which": "the guest moves 3.16 Å", "its top over the lowest pair, eV": {"r²SCAN": 2.6, "PBEsol": 2.58, "RPBE": 2.38, "optB86b-vdW": 2.44}}, "directions": "That barrier is for travel in all three dimensions.", "agreement": "r²SCAN, PBEsol, RPBE and optB86b-vdW put the migration barrier from 2.84 to 3.08 eV, a spread of 8% of r²SCAN's value."}, "rates": {"about": "Each is log₁₀ of a rate in s⁻¹, as ν exp(−E/kT) with that functional's energy. ν is 2.9 THz, the frequency in a sine-shaped well of the limiting hop's r²SCAN height, length and mass. That leaves out the entropy and the number of equivalent hops, which can add two or more decades, and an error of 0.1 eV is 0.75 decades at 400 °C.", "one pair's passages over the highest saddle": {"100 °C": {"r²SCAN": -29.1, "PBEsol": -27.3, "RPBE": -26.3, "optB86b-vdW": -25.9}, "400 °C": {"r²SCAN": -10.6, "PBEsol": -9.6, "RPBE": -9.0, "optB86b-vdW": -8.8}, "800 °C": {"r²SCAN": -2.0, "PBEsol": -1.4, "RPBE": -1.0, "optB86b-vdW": -0.9}}, "one guest atom's, with equilibrium vacancies": {"100 °C": {"r²SCAN": -77.7, "PBEsol": -76.3, "RPBE": -70.9, "optB86b-vdW": -73.0}, "400 °C": {"r²SCAN": -37.5, "PBEsol": -36.7, "RPBE": -33.7, "optB86b-vdW": -34.9}, "800 °C": {"r²SCAN": -18.9, "PBEsol": -18.4, "RPBE": -16.5, "optB86b-vdW": -17.2}}}, "the lowest form, in r²SCAN": {"form": "The guest is on a site of W, 0.03 Å from its centre. Empty site: W (2.8 Å from the guest).", "guest's nearest atoms' distances, Å": {"W": [2.74, 2.77, 2.78, 2.78, 2.78, 2.78, 2.79, 2.79, 2.8, 2.82, 2.82]}, "guest's Bader charge, e": -0.51, "guest's Bader volume, Å³": 13.8, "guest's moment, μB": 0.0, "relaxation volume, Å³": -11.0, "atoms around the guest (x y z from it, Å)": "W -1.10 0.00 2.51; W -0.01 2.48 -1.24; W -0.01 -2.48 -1.24; W 1.25 0.00 -2.48; W -2.48 -1.27 0.02; W -2.48 1.27 0.02; W 2.48 1.27 0.04; W 2.48 -1.27 0.04; W -1.27 0.00 -2.49; W -0.02 2.51 1.28; W -0.02 -2.51 1.28"}, "the highest saddle, in r²SCAN": {"on a hop in which": "an atom of W moves 2.67 Å", "that atom's nearest atoms' distances, Å": {"W": [2.51, 2.59, 2.73, 2.75, 2.96, 3.12, 3.22], "Cu": [2.67]}, "guest's nearest atoms' distances, Å": {"W": [2.52, 2.59, 2.64, 2.66, 2.67, 2.85, 2.88, 2.88, 2.95, 3.02, 3.03, 3.14]}, "guest's Bader charge, e": -0.31, "guest's Bader volume, Å³": 12.3, "guest's moment, μB": 0.0, "relaxation volume, Å³": -9.7, "atoms around the guest (x y z from it, Å)": "W -2.50 0.24 0.17; W 2.59 0.14 0.04; W 1.28 -2.30 0.16; W -1.25 0.22 -2.34; W 1.25 1.87 1.43; W -1.26 -2.30 -1.11; W -1.16 0.29 2.62; W 1.28 -1.06 -2.36; W -1.24 -2.26 1.43; W 1.28 1.48 -2.29; W 1.29 -0.84 2.60; W -1.18 2.71 -1.08; W -1.33 2.79 1.44"}, "path": {"about": "Energies here are r²SCAN's with the quicker settings, over form A, which is the lowest with the final ones. These hops can be repeated without end, and each round advances the guest by 2.53 Å along [0 1 0] on average.", "forms": {"A": {"energy, eV": 0.0, "form": "The guest is on a site of W, 0.03 Å from its centre. Empty site: W (2.8 Å from the guest)."}, "B": {"energy, eV": 1.18, "form": "The guest is on a site of W, 0.16 Å from its centre. Empty site: W (2.7 Å from the guest)."}, "C": {"energy, eV": 0.77, "form": "The guest is on a site of W, 0.04 Å from its centre. Empty site: W (3.1 Å from the guest)."}}, "hops": [{"from": "A", "to": "B", "in which": "the guest moves 2.7 Å", "top, eV": 1.93}, {"from": "B", "to": "C", "in which": "an atom of W moves 2.67 Å", "top, eV": 3.08}, {"from": "C", "to": "C", "in which": "the guest moves 3.16 Å", "top, eV": 2.66}, {"from": "C", "to": "B", "in which": "an atom of W moves 2.67 Å", "top, eV": 3.08}, {"from": "B", "to": "A", "in which": "the guest moves 2.7 Å", "top, eV": 1.93}]}, "run_times": ["r²SCAN relaxation of the perfect supercell, in our DFT code (128 atoms): 149 s on 16 vCPUs (AMD EPYC).", "r²SCAN single points at the full cutoff, on the fine mesh with a search for lower electronic states, and on the coarse mesh, in our DFT code, 9 runs (127 to 128 atoms): 1,072 to 2,536 s each on 16 vCPUs (AMD EPYC, Intel Xeon).", "single points in PBEsol, RPBE, optB86b-vdW, in our DFT code, 4 runs (127 to 128 atoms): 197 to 1,408 s each on 8 vCPUs (AMD EPYC).", "relaxations of a reference crystal or molecule in each functional, in our DFT code, 6 runs (1 to 8 atoms): 5 to 18 s each on 8 vCPUs (AMD EPYC).", "a search for forms and paths with the learned potential PET-OMat-S 1.0, which only proposes structures (127 atoms): 382 s on 8 vCPUs (Intel Xeon).", "a stretch of the search for the lowest path, which is many r²SCAN relaxations and elastic bands, in our DFT code, 4 runs (127 atoms): 2,164 to 3,447 s each on 16 vCPUs (AMD EPYC, Intel Xeon).", "a search for single sites' forms with the learned potential PET-OMat-S 1.0, which only proposes structures, 2 runs (127 to 128 atoms): 61 to 519 s each on 4 vCPUs (AMD EPYC, Intel Xeon).", "r²SCAN relaxations of one site, in our DFT code, 2 runs (127 to 128 atoms): 388 to 580 s each on 8 vCPUs (AMD EPYC, Intel Xeon)."]}